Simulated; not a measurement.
{"formula": "YNb6Sn6", "space_group": "Immm", "property": "optical response and colour of a metal", "method": {"name": "r²SCAN", "program": "dft", "known_error": "In our tests on 21 metals, its reflectance near 633 nm missed the measured one by 4 percentage points in the median, but by 19 to 28 in copper, TiN and AuAl₂, and in an earlier test by 38 in VN."}, "notes": ["The spectrum is that of independent particles, without local fields or spin–orbit coupling. The free electrons' damping isn't calculated, but taken as 0.1 eV. The transitions between bands are smeared by 0.1 eV, and their lifetimes, which would smooth peaks and dips, are left out.", "A reflectance is a flat surface's at normal incidence, and the colour is that of its mirror reflection in daylight. They and ε are means over polarisations. The film is free-standing and has that mean ε, and the sunlight is AM1.5G. The sphere is far smaller than the wavelength, and a value for a range is a mean over photon energy.", "The lowest plasmon is taken as the first energy at which ε₁ rises through zero with an ε₂ under 2, or under 5 if that zero is sharp. The strongest peak of energy loss can lie far higher. Over 8 eV ε₁ often grazes zero, so the plasmon can be many eV wide, and another zero could have counted. Its energy hasn't been tested against measurement."], "caution": "The crystal's structure or ground state is in some doubt; see the notes after the results.", "structure": {"cell": {"a": 5.788, "b": 9.592, "c": 10.014}, "sites": [["Y", "2a", 0, 0, 0], ["Nb", "4h", 0, 0.2473, 0.5], ["Nb", "8k", 0.25, 0.25, 0.25], ["Sn", "4g", 0, 0.3272, 0], ["Sn", "4i", 0, 0, 0.3325], ["Sn", "4j", 0.5, 0, 0.1639]], "relaxed_in": "r²SCAN", "starting_structure": "a calculated one from the Alexandria database"}, "values": {"unscreened_plasma_energy_of_free_electrons_eV": 2.39, "least_unscreened_plasma_energy_over_polarisations_eV": 2.33, "polarisation_of_plasmon_and_onset": "none, as they are those of the mean ε", "lowest_plasmon_eV": 16.89, "interband_onset_eV": null, "reflectance_percent": {"450 nm": 44, "550 nm": 48, "633 nm": 51, "650 nm": 52}, "permittivity_at_633_nm": {"ε1": 1.7, "ε2": 19}, "interband_ε2": {"0.5 eV": 59, "0.75 eV": 51, "1 eV": 43, "1.25 eV": 32, "1.5 eV": 27, "2 eV": 19, "3 eV": 16, "5 eV": 13}, "colour_CIELAB": {"L*": 75, "a*": 1, "b*": 4, "C*": 4}, "sunlight_absorbed_by_an_opaque_piece_percent": 45, "daylight_through_a_10_nm_film_percent": 26, "width_of_hyperbolic_range_eV": 0.0, "absorption_of_a_small_sphere_in_water_um2_per_um3": {"400 to 700 nm": 14, "700 to 1350 nm": 4.8}, "mean_interband_ε2_from_800_to_2500_nm": 42}, "ground_state": {"method": "r²SCAN", "program": "dft", "energy_above_hull_meV_per_atom": 10, "magnetic_order": "none"}, "notes_on_the_results": {"notes": ["The free electrons' plasma energy is 2.39 eV (2.4 along a, 2.5 along b and 2.3 along c). The mean ε₁ first rises through zero at 0.30 eV, but with an ε₂ of 87 that is too damped to count as a plasmon. The lowest zero that is sharp, or has little loss, is the plasmon at 16.89 eV.", "The mean ε₂ of the transitions between bands is already over 1 at 0.3 eV, the lowest energy that is looked at, so no onset is given. A clear window, in which it stays under 1 just above the plasmon, is looked for only where the plasmon lies under 5 eV.", "At 633 nm, depending on the polarisation, it reflects 50% along a, 54% along b and 50% along c, a contrast of 3 points by the unrounded values.", "The absorption of a small sphere of it in water has no strong, clear peak between 0.5 and 5 eV, but rises to 40 μm² per μm³ by 5 eV. The sphere's plasmon needs ε₁ near −3.5 and a small ε₂.", "From 1.28 eV to 1.83 eV, ε₁ is negative for one polarisation and positive for another, and that is the widest of several such stretches. But to count as hyperbolic it has to be larger in size than ε₂ in both, and no such range is 0.05 eV wide. Within that stretch it comes nearest at 1.64 eV, where ε is −2.3 + 23i along a, 4.0 + 27i along b and 0.88 + 24i along c.", "The remaining notes are on the crystal's structure and ground state.", "The crystal lies 10 meV per atom above another structure of this formula, a measured one (COD 4328405) in space group P6/mmm."]}, "run_times": {"this_property": ["r²SCAN single point with independent-particle optics (13 atoms, 256 k-points, 128-point k-mesh for the optics, 202 bands, k·p interpolation between the k-points): 2.0 min on 4 vCPUs (AMD EPYC)."]}}